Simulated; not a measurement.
{"formula": "K2Na2Sn3S8", "space_group": "C2/c", "property": "electric field gradients and quadrupole couplings", "method": {"name": "r²SCAN+rVV10", "program": "dft", "known_error": "In our tests on 74 crystals, 83 quadrupole couplings of various elements lay typically 10% from the measured ones, and within 25% four times in five, though small ones can be far off."}, "notes": ["The gradients are for atoms at rest. Vzz is the tensor's principal value of largest size. A coupling is the size of eQVzz/h, for the isotope's tabulated quadrupole moment Q (Stone, IAEA, INDC(NDS)-0833, 2021). A site's number counts its element's sites in the structure's order.", "Spin–orbit coupling is left out, which can move the gradients at and beside Sn. In our tests it moved some heavy elements' by next to nothing, and Bi's in Bi₂Se₃ by over half.", "The remaining notes are on the crystal's structure and ground state.", "The gap in r²SCAN+rVV10 is typically 20 to 30% too narrow, by our tests."], "caution": "Some of these results are doubtful; see the notes after them.", "values": {"sites": {"K": {"Vzz_1e21_V_per_m2": 1.66, "asymmetry": 0.87, "isotope": "39K", "quadrupole_coupling_size_MHz": 2.42, "highest_NQR_line_MHz": 1.35}, "Na": {"Vzz_1e21_V_per_m2": 1.3, "asymmetry": 0.17, "Vzz_axis": "at 84° to its shortest bond (to S)", "isotope": "23Na", "quadrupole_coupling_size_MHz": 3.27, "highest_NQR_line_MHz": 1.64}, "Sn1": {"Vzz_1e21_V_per_m2": -15.4, "asymmetry": 0.77}, "Sn2": {"Vzz_1e21_V_per_m2": -4.82, "asymmetry": 0.22}, "S1": {"Vzz_1e21_V_per_m2": 11.6, "asymmetry": 0.89, "isotope": "33S", "quadrupole_coupling_size_MHz": 19.4, "highest_NQR_line_MHz": 10.9}, "S2": {"Vzz_1e21_V_per_m2": -13.6, "asymmetry": 0.75, "isotope": "33S", "quadrupole_coupling_size_MHz": 22.8, "highest_NQR_line_MHz": 12.4}, "S3": {"Vzz_1e21_V_per_m2": 16.6, "asymmetry": 0.04, "isotope": "33S", "quadrupole_coupling_size_MHz": 27.9, "highest_NQR_line_MHz": 13.9}, "S4": {"Vzz_1e21_V_per_m2": 11.4, "asymmetry": 0.96, "isotope": "33S", "quadrupole_coupling_size_MHz": 19.2, "highest_NQR_line_MHz": 11.0}}}, "structure": {"cell": {"a": 11.219, "b": 7.486, "c": 18.382, "beta": 97.78}, "sites": [["K", "8f", 0.2492, 0.1593, 0.1172], ["Na", "8f", 0.1399, 0.3627, 0.6662], ["Sn", "4e", 0, 0.0971, 0.25], ["Sn", "8f", 0.1011, 0.1656, 0.4662], ["S", "8f", 0.0114, 0.1422, 0.9297], ["S", "8f", 0.0235, 0.3228, 0.3506], ["S", "8f", 0.1805, 0.0639, 0.7559], ["S", "8f", 0.1963, 0.4561, 0.5242]], "relaxed_in": "r²SCAN+rVV10", "starting_structure": "a calculated one from the Open Quantum Materials Database"}, "ground_state": {"method": "r²SCAN+rVV10", "program": "dft", "energy_above_hull_meV_per_atom": 10, "magnetic_order": "none"}, "notes_on_the_results": {"notes": ["Where the asymmetry is near 1, Vzz's sign and axis say little."]}, "run_times": {"this_property": ["r²SCAN+rVV10 single point with electric field gradients (30 atoms, 50 k-points): 17 s on 16 vCPUs (Intel Xeon)."]}}